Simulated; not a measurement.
{"formula": "Fe2Rh4GaAl", "space_group": "P4/mmm", "property": "plasma frequency and Fermi velocity", "method": {"name": "r²SCAN", "program": "The DFT code and BoltzTraP2 26.3.1", "known_error": "In our tests on 28 metals, its plasma frequencies missed the measured ones by 13% in the median and were mostly too high, most of all in the magnets Fe and FeSn, at 1.7 and 2.6 times the measured."}, "notes": ["BoltzTraP2 interpolated the bands from 432 irreducible k-points. The sums over the Fermi surface are at 300 K, without spin–orbit coupling. The plasma frequency is Drude's, unscreened. All electrons are taken to have one mean free path λ, which isn't calculated. Correlations that make electrons heavier are left out.", "These are the figures of the magnetic order that is given, and can change much with that order.", "The remaining notes are on the crystal's structure and ground state.", "r²SCAN can give a metal moments that are too large, or that the real one lacks, and can choose the wrong order."], "structure": {"cell": {"a": 4.243, "c": 5.944}, "sites": [["Fe", "1a", 0, 0, 0], ["Fe", "1d", 0.5, 0.5, 0.5], ["Rh", "4i", 0, 0.5, 0.249], ["Ga", "1b", 0, 0, 0.5], ["Al", "1c", 0.5, 0.5, 0]], "relaxed_in": "r²SCAN", "starting_structure": "a calculated one from the Open Quantum Materials Database"}, "values": {"plasma_frequency_eV": 4.4, "rms_fermi_velocity_1e5_m_per_s": 3.12, "resistivity_times_mean_free_path_1e-16_ohm_m2": 15.1, "lowest_plasma_frequency_eV": 4.29, "highest_plasma_frequency_eV": 4.45, "resistivity_times_mean_free_path_along_best_axis_1e-16_ohm_m2": 13.9, "resistivity_times_mean_free_path_along_worst_axis_1e-16_ohm_m2": 18.2, "spin_polarisation_of_current_percent": 83}, "ground_state": {"method": "r²SCAN", "program": "dft", "energy_above_hull_meV_per_atom": 0, "magnetic_order": "ferromagnetic"}, "notes_on_the_results": {"notes": ["The plasma frequency is 4.45 eV in the ab plane and 4.29 along c, with a root mean square of 4.40.", "The resistivity times λ is 13.9 × 10⁻¹⁶ Ω m² in the ab plane and 18.2 along c, with a harmonic mean of 15.1.", "The mean plasma frequency is 4.21 eV for the majority spin and 1.27 eV for the minority spin, which add in squares. In these sums the two spins have 0.10 and 0.91 states per eV and atom, with root-mean-square velocities of 9.33 and 0.95 × 10⁵ m/s. With one relaxation time, the current's spin polarisation is 83%, in favour of the majority spin."]}, "run_times": {"this_property": ["r²SCAN single point with band energies, 5 runs (8 atoms, 768 k-points, spin-polarised): from 12 s (bands at 75 k-points) to 25 s (bands at 320 k-points) on 16 vCPUs (AMD EPYC), summing to 90 s.", "BoltzTraP2, band interpolation and Boltzmann transport, 3 runs (8 atoms, 17 bands): from 36 s (75 irreducible k-points) to 36 s (432 irreducible k-points) on 4 vCPUs (AMD EPYC), summing to 1.8 min.", "Together these used 31 vCPU-minutes."]}}